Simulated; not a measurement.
{"formula": "ErSi2", "space_group": "P6/mmm", "property": "relaxed structure and ground state", "method": {"name": "PBEsol", "program": "VASP 6.6.1", "in_general": "The crystal is relaxed with density functional theory in VASP, a plane-wave PAW code, using PBEsol, a GGA functional, with spin. DFT starts from a learned potential's guess (PET-MAD or PET-OMat) where that lies near the starting structure, and from the starting structure too where the guess goes far. A few collinear magnetic orders are tried wherever a moment survives, and the relaxation keeps the starting symmetry unless such an order lowers it. All this is at 0 K, for perfectly ordered crystals, without zero-point energy, spin–orbit coupling, a Hubbard U or long-range dispersion forces. VASP gives the energies, forces and stresses, and our own optimiser moves the atoms and the cell, with the stress corrected for the finite cutoff.", "caveats": ["Holding 4f in the core can leave false steps in formation energy against La and Lu, which keep it in the valence. We haven't measured them in PBEsol. A frozen 4f shell overstates the lanthanides' contraction. In our r²SCAN tests against measured cells, insulators' volumes were typically 2% too large with Pr or Nd and 1 to 2% too small with Dy to Tm, against 0.5% too large with Y, La or Lu.", "The real crystal lacks some of its Si. This is the ideal structure, with none missing.", "Our PAW files hold the 4f electrons of Er in the core, as those of a trivalent ion, so its 4f moments and levels are left out unless a method treats that shell by name."]}, "notes": ["Er is calculated as trivalent, with its 4f electrons held in the core, so their moment and levels are left out.", "Holding 4f in the core can leave false steps in formation energy against La and Lu, which keep it in the valence. We haven't measured them in PBEsol. A frozen 4f shell overstates the lanthanides' contraction. In our r²SCAN tests against measured cells, insulators' volumes were typically 2% too large with Pr or Nd and 1 to 2% too small with Dy to Tm, against 0.5% too large with Y, La or Lu."], "structure": {"cell": {"a": 4.061, "c": 3.798}, "sites": [["Er", "1a", 0, 0, 0], ["Si", "2d", "1/3", "2/3", 0.5]], "relaxed_in": "PBEsol", "starting_structure": "a calculated one from the Materials Project", "before_relaxation": {"space_group": "P6/mmm", "cell": {"a": 4.07, "c": 3.862}, "sites": [["Er", "1a", 0, 0, 0], ["Si", "2d", "1/3", "2/3", 0.5]]}}, "values": {"volume_Å3_per_atom": 18.08, "density_g_per_cm3": 6.84, "formation_energy_eV_per_atom": -0.576, "band_gap_eV": 0.0, "magnetic_order_without_4f_moments": "none"}, "notes_on_the_results": {"notes": ["Relaxed ErSi₂: space group P6/mmm, 3 atoms in the primitive cell, 18.08 Å³ per atom, 6.84 g/cm³", "Neighbours: Er has 12 Si at 3.02 Å. Si has 3 Si at 2.34 Å and 6 Er at 3.02 Å. The shortest Er–Er distance is 3.80 Å.", "Formation energy: −0.576 eV per atom, from hcp Er (space group P6_3/mmc) and Si (space group Fd-3m).", "Magnetism: no moments. No lower state came from starting with parallel spins. Er's 4f moment is left out, since its 4f electrons are held in the core.", "Band gap (PBEsol): none, so it is a metal. The density of states at the Fermi level, averaged over about 0.1 eV, is 0.62 per eV per atom."]}, "run_times": {"this_calculation": ["The learned potential PET-OMat, first guess at the structure, which DFT may not use (3 atoms): 8 s on 4 vCPUs (AMD EPYC).", "VASP, PBEsol single point, 3 runs (3 atoms, light settings): from 6 s (576 k-points) to 10 s (576 k-points, spin-polarised) on 16 vCPUs (AMD EPYC), summing to 23 s.", "The learned potential PET-OMat, finite-difference Hessian to precondition DFT's relaxation, 2 runs (3 atoms): 11 to 12 s each on 4 vCPUs.", "VASP, PBEsol relaxation, 2 runs (3 atoms): 14 s (8×8×8 k-mesh, 2 steps) and 38 s (2,366 k-points, 4 steps) on 16 vCPUs (AMD EPYC).", "VASP, PBEsol single point with band energies (3 atoms, 1,100 k-points, bands at 188 k-points): 17 s on 16 vCPUs (AMD EPYC).", "Together these used 27 vCPU-minutes."]}}